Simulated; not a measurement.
{"formula": "Zr5Te6", "space_group": "P-3m1", "property": "a calculation that gave no result", "of": {"calculation": "a search for hops in a learned potential", "settings": {"ion": "Te", "by": "interstitial"}}, "method": {"name": "a search for hops in a learned potential, for the crystal as relaxed in r²SCAN+rVV10", "program": "UPET 0.3.1, and the DFT code"}, "structure": {"cell": {"a": 11.764, "c": 7.111}, "sites": [["Zr", "1a", 0, 0, 0], ["Zr", "2d", "1/3", "2/3", 0.4888], ["Zr", "6g", 0.2976, 0, 0], ["Zr", "6h", 0.3634, 0, 0.5], ["Te", "6i", 0.1068, 0.8932, 0.2898], ["Te", "6i", 0.2244, 0.7756, 0.7546], ["Te", "6i", 0.441, 0.559, 0.2083]], "relaxed_in": "r²SCAN+rVV10", "starting_structure": "a calculated one from the Materials Project"}, "ground_state": {"method": "r²SCAN+rVV10", "program": "dft", "energy_above_hull_meV_per_atom": 21, "magnetic_order": "none"}, "notes_on_the_results": {"notes": ["No barrier is given for interstitial Te, since the search in the learned potential failed to reach the saddle of a hop that may decide the barrier, and a second search, in PET-OMat, gave no sound path either. So DFT had no sound path to calculate. The search ran in the learned potential PET-MAD, in a supercell of 66 atoms that repeats every 11.8 Å, with the crystal's lattice held. The interstitial and its saddles were then relaxed again in a cell of 198 atoms (18.5 Å), whose energies are given. In PET-MAD the perfect supercell is slightly unstable: relaxed from small random shifts, its atoms end up to 0.25 Å from their sites, and its energy falls by 0.9 meV per atom, or 0.06 eV in all. The hops are those of the distorted supercell, with one of each kind standing for the rest. The interstitial can rest in several forms. Form A is at (0.62, 0.23, 0.07), with 3 Zr at 2.93 to 3.05 Å and 5 Te at 2.99 to 3.48 Å. Form B, which is 0.15 eV lower, is at (0.56, 0.28, 0.03), with 2 Zr at 2.86 Å and 3 Te at 2.75 to 3.02 Å. Form C, which is 0.06 eV lower, is a pair of Te atoms 2.55 Å apart that share one Te2 site. Form D, which is 0.12 eV lower, is a pair of Te atoms 2.52 Å apart that share one Te3 site. Form E, which is 0.25 eV higher, is at (0.58, 0.15, 0.16), with 5 Zr at 2.88 to 3.16 Å and 4 Te at 2.90 to 3.15 Å. Energies are counted from the interstitial's lowest form. The interstitial's lowest hops are one from form B to form A, of 2.17 Å along ⟨−2 2 1⟩, with its saddle at 0.21 eV; one from form B to form A, of 1.11 Å, at 0.40 eV; one from form C to form E, in which 2 atoms move, but not in step, by 1.84 and 1.26 Å, at 0.47 eV; one from form A to form E, of 1.04 Å along ⟨−1 1 2⟩, at 0.53 eV; one from form D to form E, in which 2 atoms move together, by 3.51 and 1.56 Å, at 1.41 eV. Of 58 candidate hops, 22 were followed to a saddle. The search dropped 5 of the 58 beforehand, for lying over about 5 eV halfway or for sliding to another resting place. As the potential relaxes them, without DFT, the hops that it followed to a saddle cross the crystal in the ab plane at 1.45 eV, which is at best an upper limit. That figure doesn't count as a value. Halfway along, and roughly relaxed by the potential in the smaller cell, 2 hops whose saddles weren't reached lie at 0.19 eV and 0.97 eV. The search broke down there, so that is no result. One of their bands had its highest image at 1.84 eV when given up, which is no result either. The search was then repeated with PET-OMat as the potential. As the potential relaxes them, without DFT, the hops that it followed to a saddle cross the crystal in the ab plane at 0.68 eV, which fails a check and may be far off. That figure doesn't count as a value. Halfway along, and roughly relaxed by the potential in the smaller cell, one hop whose saddle wasn't reached lies at 1.11 eV. The search broke down there, so that is no result. Every barrier, place, length and energy here, but the perfect crystal's, comes from structures that the learned potential relaxed and DFT didn't. Fixed settings of the search for hops, unless a run says otherwise: BFGS relaxes the defect's forms to 0.015 eV/Å or for 150 steps, whichever comes first. Each hop is first relaxed halfway along, in up to 5 of the roomiest ways past the atoms in between. Only hops that may bear on a barrier, and a few more, get a band, by one of those ways. Another way gets one only if its middle lies below that band's top, so a lower way can be missed. A band starts with 5 to 9 images between its ends, and has springs of 1 eV/Å² and the improved tangent. FIRE moves it to 0.3 eV/Å or for 25 steps, and then, with its top image climbing and looser limits for the others, to 0.04 eV/Å or for 80 steps. A band that passes a resting place is split there. A top image that hasn't settled is then moved on its own, by BFGS. A hop is given up if its ends relax to other places, if over 0.12 eV/Å is left on its top image, or if an atom jumps over 2.2 Å between images. In a larger cell BFGS relaxes each form and saddle to 0.01 eV/Å or for 110 steps, with a saddle kept from moving along its unstable mode, or along its band if none is found. It counts as lost there if its fastest atom's distance to one of its 4 nearest neighbours changes by over 0.3 Å. Any band still running 120 minutes into the search is stopped, and so is any relaxation at 180 minutes. Fixed settings of the denser bands in PET-MAD: up to 12 hops that still have no saddle, and may decide the easiest path or the barrier that was asked for, get such bands from two starts, and keep the lower. Those have 7 to 35 images between their ends, whatever number the run has set, and springs of 5 eV/Å². FIRE moves them whole for up to 250 steps, and only then do their top images climb, by BFGS. They are given up 220 minutes into the search, and in this potential the search's other two limits on time are 180 minutes longer than usual. Within one search, any second potential only recalculates the energies, with no atom moved, and its figures aren't given here."]}, "run_times": {"this_calculation": ["The learned potential PET-MAD, relaxations and nudged elastic bands for an interstitial's hops, then single points of the smaller cell in PET-OMat (67 atoms, at least 22 paths, minima and saddles relaxed again with 199 atoms): 4.1 h on 16 vCPUs (AMD EPYC).", "The learned potential PET-OMat, relaxations and nudged elastic bands for an interstitial's hops, then single points of the smaller cell in PET-MAD (67 atoms, at least 33 paths, minima and saddles relaxed again with 199 atoms): 3.0 h on 16 vCPUs (AMD EPYC).", "Together these used 113 vCPU-hours."]}}